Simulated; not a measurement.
{"formula": "NbPd2Au", "space_group": "Pmmn", "property": "relaxed structure and formation energy", "method": {"name": "r²SCAN", "program": "our DFT code", "known_error": "On alloys and other crystals with few anions or none in our tests, it missed measured formation enthalpies by 0.05 eV per atom and volumes by 1.5% on average. Its competing phases and elements may have used any of our builds. Put on one zero, their energies agreed within 0.13 meV per atom in nine of ten, but about one magnetic run in fifty ended in another state."}, "notes": ["A learned potential took the relaxation's first steps, and DFT finished it. No distortion of lower symmetry was looked for, except any that an order of spins or orbitals brings, so the crystal may be unstable against one.", "The values with spin–orbit coupling rest on a further run, with no atom moved. All the others leave it out. In our tests on six compounds, our DFT code and VASP differed by 0.01 eV per atom on average in the coupling's effect on the formation energy.", "The hull is built from a list of measured and predicted phases of these elements, in the same method. Most of those were relaxed by a learned potential and then loosely by DFT, which in a few left the potential's cell as it was.", "In our tests the cohesive energies of 22 transition metals missed by 0.4 eV per atom on average, and a compound carries its elements' errors in proportion.", "The states at the Fermi level are averaged over about 0.1 eV.", "The formation energy is relative to bcc Nb, fcc Pd (ferromagnetic in r²SCAN, unlike the real metal; the moments lower that metal by about 10 meV per Pd atom) and fcc Au.", "Our list of phases has no other structure of this formula, so none was compared."], "structure": {"origin_choice": 2, "cell": {"a": 4.699, "b": 5.574, "c": 4.862}, "sites": [["Nb", "2a", 0.25, 0.25, 0.1635], ["Pd", "4e", 0.25, 0.5009, 0.6652], ["Au", "2b", 0.25, 0.75, 0.1614]], "relaxed_in": "r²SCAN", "before_relaxation": {"source": "a calculated one from the Alexandria database", "space_group": "Pmmn", "origin_choice": 2, "cell": {"a": 4.731, "b": 5.633, "c": 4.909}, "sites": [["Nb", "2a", 0.25, 0.25, 0.164], ["Pd", "4e", 0.25, 0.5009, 0.6656], ["Au", "2b", 0.25, 0.75, 0.1618]]}}, "values": {"formation_energy_eV_per_atom": -0.352, "energy_above_hull_meV_per_atom": 15, "cohesive_energy_eV_per_atom": 4.87, "band_gap_eV": 0.0, "states_at_fermi_level_per_eV_per_atom": 0.61, "unenhanced_sommerfeld_coefficient_mJ_per_K2_per_mol_of_atoms": 1.43, "density_g_per_cm3": 13.11, "volume_Å3_per_atom": 15.92, "magnetic_order": "none", "formation_energy_with_spin_orbit_eV_per_atom": -0.368, "band_gap_with_spin_orbit_eV": 0.0, "states_at_fermi_level_with_spin_orbit_per_eV_per_atom": 0.61, "dimensions_of_bonding": 3, "is_polar": false, "nearest_neighbours_Å": {"Pd–Au": 2.78, "Pd–Pd": 2.78, "Nb–Au": 2.79}, "neighbours": {"Nb": "4 Au (2 at 2.79 and 2 at 2.83 Å) and 8 Pd (2 at 2.80, 2 at 2.81 and 4 at 2.85 Å) [anticuboctahedron]", "Pd": "4 Pd (1 at 2.78, 1 at 2.80 and 2 at 2.85 Å), 4 Au (1 at 2.78, 1 at 2.82 and 2 at 2.86 Å) and 4 Nb (1 at 2.80, 1 at 2.81 and 2 at 2.85 Å) [anticuboctahedron]", "Au": "8 Pd (2 at 2.78, 2 at 2.82 and 4 at 2.86 Å) and 4 Nb (2 at 2.79 and 2 at 2.83 Å) [anticuboctahedron]"}, "shortest_distances_of_other_pairs_Å": {"Au–Au": 3.97, "Nb–Nb": 3.98}, "lowest_mixture_of_other_formulas": [{"formula": "NbPd2Au2", "space_group": "C2/m", "share_of_atoms": 0.625, "formation_energy_eV_per_atom": -0.324, "structure_is_by_analogy": true}, {"formula": "NbPd2", "space_group": "Immm", "share_of_atoms": 0.375, "formation_energy_eV_per_atom": -0.436, "structure_is_from": "the Materials Project"}], "energy_above_that_mixture_meV_per_atom": 15}, "notes_on_the_results": {"notes": ["No lower state came from starting with parallel or opposed spins."]}, "run_times": {"relaxation_and_ground_state": ["The learned potential PET-MAD, first guess at the structure, which DFT may not use (8 atoms): 14 s on 4 vCPUs (AMD EPYC).", "Our DFT code, r²SCAN single point, 7 runs (8 atoms): from 6 s (256 k-points, light settings) to 24 s (256 k-points, spin-polarised, light settings) on 4 vCPUs (AMD EPYC), summing to 1.9 min.", "Our DFT code, r²SCAN single point, 4 runs (16 atoms, 128 k-points, spin-polarised, light settings): 15 to 20 s each on 16 vCPUs (AMD EPYC), summing to 66 s.", "Our DFT code, r²SCAN relaxation, 2 runs (8 atoms): 9 s (300 k-points, 5 steps) and 13 s (672 k-points, 4 steps) on 16 vCPUs (AMD EPYC).", "Our DFT code, r²SCAN single point with band energies (8 atoms, 336 k-points, bands at 305 k-points): 13 s on 16 vCPUs (AMD EPYC).", "Our DFT code, r²SCAN single point with density of states (8 atoms, 192 k-points, 1,536-point k-mesh for the density of states): 13 s on 16 vCPUs (AMD EPYC).", "Our DFT code, r²SCAN+SOC single point with density of states (8 atoms, 192 k-points, 1,536-point k-mesh for the density of states): 21 s on 16 vCPUs (AMD EPYC).", "Together these used 44 vCPU-minutes."]}}